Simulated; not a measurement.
{"formula": "Ba4TeSe3", "space_group": "Pmmm", "property": "large polarons", "method": {"name": "r²SCAN+rVV10, by Fröhlich's model and Feynman's solution of it, from the band masses, the Born charges and the vibrations at Γ, with the response to a field in r²SCAN", "program": "dft", "known_error": "In our tests on six simple semiconductors and halides, the electrons' coupling lay within 20% of the value that follows from measurements in five (listed by Devreese, arXiv:cond-mat/0004497) and was half of it in CuCl (whose measured phonon we took from memory), and holes, edges of d or f bands and compounds of Pb, Bi or Po weren't tested."}, "notes": ["Spin–orbit coupling is left out. Where an edge is made of the levels of Te or Se, other than s levels, it can change that carrier's mass severalfold, and the other values change with the mass.", "Masses are in electron masses, at the polar phonons' energy from each band edge, and α is the Fröhlich coupling. The model leaves out short-range forces, which can trap a carrier whatever its α.", "Here k is in the reciprocal vectors of the cell that is given.", "The remaining notes are on the crystal's structure and ground state.", "The gap in r²SCAN+rVV10 is typically 20 to 30% too narrow, by our tests.", "With spin–orbit coupling a gap in r²SCAN+rVV10 is usually too narrow, so it needn't be nearer the real one than the gap without."], "values": {"electron_frohlich_coupling": null, "electron_polaron_binding_meV": null, "electron_polaron_mass_m_e": null, "hole_frohlich_coupling": 2.51, "hole_polaron_binding_meV": 52, "hole_polaron_mass_m_e": 1.1, "mean_longitudinal_polar_phonon_meV": 20}, "structure": {"cell": {"a": 4.738, "b": 6.729, "c": 9.503}, "sites": [["Ba", "1a", 0, 0, 0], ["Ba", "1c", 0, 0, 0.5], ["Ba", "2t", 0.5, 0.5, 0.2625], ["Te", "1e", 0, 0.5, 0], ["Se", "1g", 0, 0.5, 0.5], ["Se", "2s", 0.5, 0, 0.253]], "relaxed_in": "r²SCAN+rVV10", "starting_structure": "a calculated one from the Open Quantum Materials Database"}, "ground_state": {"method": "r²SCAN+rVV10", "program": "dft", "energy_above_hull_meV_per_atom": 19, "magnetic_order": "none"}, "notes_on_the_results": {"notes": ["ε∞ is 4.96 and ε₀ is 12.4, and 1/ε∞ − 1/ε₀, as a mean over directions, is 0.121. The longitudinal polar modes that screen most lie between 17 and 21 meV.", "Electrons, at the zone-boundary point k = (0.5, 0, 0): the conductivity mass is 0.44, and α uses ⟨√m⟩² = 0.44, over 2 bands. Summed over the polar modes, α is 2.09, and with a mean phonon of 20 meV the length √(ħ/2mω) is 20.8 Å. The polaron is bound by 42.9 meV, and its mass is 0.68. The bands' mixing, which is left out, would make the polaron heavier. By direction and band, the masses run from about 0.30 to 1.1 or more, so one mass stands for them only roughly. None of these numbers for the electrons counts as a value, since in r²SCAN+rVV10 another valley at Γ, or a flat stretch of the band, lies within 0.05 eV of their edge, and the model leaves that out.", "Holes, at Γ: the conductivity mass is 0.60, and α uses ⟨√m⟩² = 0.63, over 2 bands. Summed over the polar modes, α is 2.51, and with a mean phonon of 20 meV the length √(ħ/2mω) is 17.5 Å. The polaron is bound by 51.6 meV, and its mass is 1.1. With the band's anisotropy, the coupling adds to the polaron's mass, to first order, as α = 3.14 would in a round band. The bands' mixing, which is left out, would make the polaron heavier. By direction and band, the masses run from about 0.19 to 2.3 or more, so one mass stands for them only roughly.", "Each band within 0.12 eV of an edge is calculated out to 0.4 Å⁻¹ from it, and interpolated smoothly between the calculated directions. The conductivity mass is from the carriers' mean squared speed in those bands, by Boltzmann's weights. Their kT is set to two fifths of the phonons' energy, so that a parabolic band's current would be carried at that energy.", "For the coupling and the range of masses, a band is taken as a parabola in each direction, which understates α and the polaron's mass where it flattens further out. Where it doesn't reach the phonons' energy, the parabola is fitted where it comes nearest to that, and is rough. In the coupling, a split-off band counts by its Boltzmann factor at 300 K, or is left out if it's over 0.04 eV away and flat in some direction. A polaron's mass is the conductivity mass times the factor that Feynman's whole solution gives for the ellipsoid that best fits its band."]}, "run_times": {"this_property": ["r²SCAN+rVV10 finite-difference Γ-point phonons with their ground state (8 atoms, 48 k-points): 35 s on 16 vCPUs (AMD EPYC).", "r²SCAN DFPT permittivity and Born charges with their ground state (8 atoms, 48 k-points, further k-points of its own for the field's response): 33 s on 16 vCPUs (AMD EPYC).", "r²SCAN+rVV10 single point with band energies, 4 runs (8 atoms, 36 k-points): from 8 s (bands at 4 k-points) to 21 s (bands at 56 k-points) on 4 vCPUs (Intel Xeon), summing to 59 s.", "Together these used 22 vCPU-minutes."]}}